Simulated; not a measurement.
{"formula": "Li2NdErSe4", "space_group": "P2/m", "property": "band gap", "method": {"name": "HSE06, without phonons or spin–orbit coupling", "program": "our DFT code", "known_error": "In our tests on six semiconductors with 4f electrons in the core, HSE06's gap was narrower than the measured one, mostly an edge of absorption, by 0.35 eV on average and by up to 0.6."}, "notes": ["Real 4f levels can lie within the gap, and absorb light below it.", "Coordinates of k are in the reciprocal axes of the conventional cell.", "The remaining notes are on the crystal's structure and ground state.", "Nd and Er are calculated as trivalent, with their 4f electrons held in the core, so those moments and levels are left out. Their PAW files are pslibrary's, regenerated with an added f projector that was set by agreement with VASP."], "structure": {"cell": {"a": 6.928, "b": 4.109, "c": 7.126, "beta": 110.04}, "sites": [["Li", "1a", 0, 0, 0], ["Li", "1f", 0, 0.5, 0.5], ["Nd", "1e", 0.5, 0.5, 0], ["Er", "1g", 0.5, 0, 0.5], ["Se", "2m", 0.244, 0, 0.7379], ["Se", "2n", 0.2489, 0.5, 0.2591]], "relaxed_in": "r²SCAN", "starting_structure": "a calculated one from the Alexandria database"}, "values": {"band_gap_eV": 2.22, "gap_type": "direct", "valence_top_at": "Γ", "conduction_bottom_at": "Γ", "least_direct_gap_eV": 2.22}, "ground_state": {"method": "r²SCAN", "program": "our DFT code", "energy_above_hull_meV_per_atom": 7, "band_gap_eV": 1.84, "magnetic_order_without_4f_moments": "none"}, "notes_on_the_results": {"notes": ["The conduction bands are as low at the zone-boundary point k = (0.5, 0.5, −0.5), to within 0.01 eV."]}, "run_times": {"this_property": ["Our DFT code, HSE06 single point with band energies (8 atoms, 54 k-points, bands at 6 k-points): 88 s on 16 vCPUs (Intel Xeon)."]}}